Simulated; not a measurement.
{"formula": "BaCrO4", "space_group": "Pnma", "property": "the gap in a hybrid made for molecules, with unscreened exchange at long range", "method": {"name": "a long-range corrected hybrid, starting from the crystal as relaxed in r²SCAN", "program": "dft", "settings": {"hybrid": "CAM-B3LYP"}, "run_in": "CAM-B3LYP", "as_run": ["The DFT code calculated the crystal as relaxed in r²SCAN, with no atom moved, in CAM-B3LYP, which has 19% exact exchange at short range and 65% at long range, with parameters fitted to molecules."], "in_general": "CAM-B3LYP (Yanai et al., 2004) and LC-ωPBE (Vydrov and Scuseria, 2006) lack a crystal's screening. Spin–orbit coupling and zero-point motion are left out. Allowing for those, in our tests CAM-B3LYP's gaps were 1 to 3 eV too wide in semiconductors and main-group oxides, and LC-ωPBE's 4 to 5, reaching 5 and 7 with partly filled d shells. CAM-B3LYP was within about 1 eV in alkali halides and alkaline-earth fluorides. The DFT code gives the levels and the moments. Our own scripts find the band edges, taking levels between the k-mesh's points from a like hybrid of shorter range."}, "notes": ["The DFT code calculated the crystal as relaxed in r²SCAN, with no atom moved, in CAM-B3LYP, which has 19% exact exchange at short range and 65% at long range, with parameters fitted to molecules."], "structure": {"cell": {"a": 9.102, "b": 5.534, "c": 7.337}, "sites": [["Ba", "4c", 0.1836, 0.25, 0.1556], ["Cr", "4c", 0.058, 0.25, 0.6939], ["O", "4c", 0.1822, 0.25, 0.5334], ["O", "4c", 0.3907, 0.25, 0.8856], ["O", "8d", 0.0816, 0.0091, 0.8222]], "relaxed_in": "r²SCAN", "starting_structure": "a calculated one from the Materials Project"}, "values": {"band_gap_by_CAM-B3LYP_in_eV": 7.58}, "notes_on_the_results": {"notes": ["Band gap (CAM-B3LYP): 7.58 eV, indirect, from the zone-boundary point k = (0.5, 0, 0.5) to Γ. The least direct gap is 7.59 eV, at Γ. r²SCAN's own gap is 3.24 eV, and its least direct gap is 3.26 eV. Here k is in the reciprocal axes of the conventional cell."]}, "run_times": {"this_calculation": ["CAM-B3LYP single point (24 atoms, 18 k-points): 60 s on 16 vCPUs (AMD EPYC).", "The DFT code, double-range-separated hybrid single point with band energies (24 atoms, 18 k-points, bands at 6 k-points): 2.2 min on 16 vCPUs (Intel Xeon).", "Together these used 52 vCPU-minutes."]}}